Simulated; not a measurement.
{"series": "Wurtzites with 9 Si on cation sites and 3 cation vacancies, in a cell of 48 formula units, stress-free", "what_changes": "the host", "about": "These values are gathered from the members' own records, and the series may have further members that aren't given here. A pair of members is compared in the methods that have both. The methods disagree on it if two put it in opposite orders, each by more than any stated margin, and it's otherwise too close to tell if one is within that margin. Signs are counted likewise. A percentage is null where the mean size is within the margin. Agreement between methods doesn't show that they're right.", "quantities": [{"quantity": "the rock salt phase's energy over the wurtzite phase's, in meV per formula unit", "methods_and_checks": ["DFT, from structures that the learned potential PET-MAD proposed. Each semilocal functional has its own relaxations, and any other method is a single point on those of r²SCAN+rVV10. Rock salt's cations are always quasi-random. The nearest checks against measurements follow, for r²SCAN+rVV10. The dopant's share past which rock salt is lower than wurtzite, against where it first appears in films: 33% off on 4 values (mark 25%). This missed our marks. It's 49% against 35 to 40% in AlScN, 37% against 58% in ZnMgO, and 19% against 30% in AlCrN."], "members": [{"member": "AlN", "r²SCAN+rVV10": 343.0, "r²SCAN": 383.6, "PBEsol": 239.1, "LDA": 224.1, "HSE06": 331.7}, {"member": "GaN", "r²SCAN+rVV10": 739.3, "r²SCAN": 786.5, "PBEsol": 671.7, "LDA": 681.4, "HSE06": 780.7}, {"member": "Al0.75Sc0.25N", "r²SCAN+rVV10": 210.1, "r²SCAN": 250.6, "PBEsol": 128.6, "LDA": 108.6, "HSE06": 219.2}, {"member": "Al0.67Sc0.33N", "note": "The wurtzite phase isn't kept in PBEsol and LDA.", "r²SCAN+rVV10": 163.4, "r²SCAN": 203.2, "HSE06": 176.9}], "agreement": {"margin": 2.0, "all methods": {"on_each_member's_sign": {"agree": 4, "disagree": 0}, "on_each_pair's_order": {"agree": 6, "disagree": 0}}, "r²SCAN against r²SCAN+rVV10": {"on_each_member's_sign": {"agree": 4, "disagree": 0}, "on_each_pair's_order": {"agree": 6, "disagree": 0}, "mean_difference": 42.0, "mean_absolute_difference_as_percent_of_the_mean_size": 11.5, "mean_absolute_difference_in_changes_between_members_as_percent_of_their_mean_size": 1.2}, "HSE06 against r²SCAN+rVV10": {"on_each_member's_sign": {"agree": 4, "disagree": 0}, "on_each_pair's_order": {"agree": 6, "disagree": 0}, "mean_difference": 13.2, "mean_absolute_difference_as_percent_of_the_mean_size": 5.2, "mean_absolute_difference_in_changes_between_members_as_percent_of_their_mean_size": 8.7}, "PBEsol against r²SCAN+rVV10": {"on_each_member's_sign": {"agree": 3, "disagree": 0}, "on_each_pair's_order": {"agree": 3, "disagree": 0}, "mean_difference": -84.3, "mean_absolute_difference_as_percent_of_the_mean_size": 19.6, "mean_absolute_difference_in_changes_between_members_as_percent_of_their_mean_size": 6.9}, "LDA against r²SCAN+rVV10": {"on_each_member's_sign": {"agree": 3, "disagree": 0}, "on_each_pair's_order": {"agree": 3, "disagree": 0}, "mean_difference": -92.8, "mean_absolute_difference_as_percent_of_the_mean_size": 21.5, "mean_absolute_difference_in_changes_between_members_as_percent_of_their_mean_size": 11.5}}}, {"quantity": "the wurtzite phase's gap, in eV", "methods_and_checks": ["DFT, from structures that the learned potential PET-MAD proposed. Each semilocal functional has its own relaxations, and any other method is a single point on those of r²SCAN+rVV10. The gap counts a defect's level. The nearest checks against measurements follow. The HSE06 gap, against AlScN, AlBN, AlYN and ZnMgO films: 12% off on 13 values (mark 10%); the changes are 39% off; 7 of 8 go the right way. This missed our marks."], "members": [{"member": "AlN", "r²SCAN+rVV10": 3.83, "r²SCAN": 3.83, "PBEsol": 3.15, "LDA": 3.4, "HSE06": 4.62}, {"member": "GaN", "r²SCAN+rVV10": 2.13, "r²SCAN": 2.12, "PBEsol": 1.63, "LDA": 1.85, "HSE06": 3.08}, {"member": "Al0.75Sc0.25N", "r²SCAN+rVV10": 2.9, "r²SCAN": 2.93, "PBEsol": 2.5, "LDA": 2.45, "HSE06": 3.81}, {"member": "Al0.67Sc0.33N", "note": "The wurtzite phase isn't kept in PBEsol and LDA.", "r²SCAN+rVV10": 2.4, "r²SCAN": 2.45, "HSE06": 3.22}], "agreement": {"margin": 0.03, "all methods": {"on_each_member's_sign": {"agree": 4, "disagree": 0}, "on_each_pair's_order": {"agree": 6, "disagree": 0}}, "r²SCAN against r²SCAN+rVV10": {"on_each_member's_sign": {"agree": 4, "disagree": 0}, "on_each_pair's_order": {"agree": 6, "disagree": 0}, "mean_difference": 0.0175, "mean_absolute_difference_as_percent_of_the_mean_size": 0.8, "mean_absolute_difference_in_changes_between_members_as_percent_of_their_mean_size": 3.8}, "HSE06 against r²SCAN+rVV10": {"on_each_member's_sign": {"agree": 4, "disagree": 0}, "on_each_pair's_order": {"agree": 6, "disagree": 0}, "mean_difference": 0.868, "mean_absolute_difference_as_percent_of_the_mean_size": 30.8, "mean_absolute_difference_in_changes_between_members_as_percent_of_their_mean_size": 10.2}, "PBEsol against r²SCAN+rVV10": {"on_each_member's_sign": {"agree": 3, "disagree": 0}, "on_each_pair's_order": {"agree": 3, "disagree": 0}, "mean_difference": -0.527, "mean_absolute_difference_as_percent_of_the_mean_size": 17.8, "mean_absolute_difference_in_changes_between_members_as_percent_of_their_mean_size": 16.5}, "LDA against r²SCAN+rVV10": {"on_each_member's_sign": {"agree": 3, "disagree": 0}, "on_each_pair's_order": {"agree": 3, "disagree": 0}, "mean_difference": -0.387, "mean_absolute_difference_as_percent_of_the_mean_size": 13.1, "mean_absolute_difference_in_changes_between_members_as_percent_of_their_mean_size": 10.0}}}, {"quantity": "the barrier to uniform reversal by the layered hexagonal structure, in meV per formula unit", "methods_and_checks": ["DFT, from structures that the learned potential PET-MAD proposed. Each semilocal functional has its own relaxations, and any other method is a single point on those of r²SCAN+rVV10. A barrier is its top over the starting state, so it leaves out the larger climb from any lower structure on the way. Barriers have no measured values. The nearest checks against measurements follow, for r²SCAN+rVV10. The steepest slope of a uniform reversal's energy against its polarisation, in stress-free cells, against alloy films' coercive fields: 4.0 times as large on 9 values (mark 50%). This missed our marks. In clamped AlScN it's 6 times. Films switch by nuclei and moving walls. That slope's relative changes, against those of coercive fields: the changes are 39% off; 12 of 14 go the right way. This met our marks."], "members": [{"member": "AlN", "r²SCAN+rVV10": 230.9, "r²SCAN": 241.6, "PBEsol": 192.9, "LDA": 188.4, "HSE06": 228.7}, {"member": "GaN", "r²SCAN+rVV10": 423.4, "r²SCAN": 428.4, "PBEsol": 400.4, "LDA": 410.8, "HSE06": 425.7}, {"member": "Al0.75Sc0.25N", "note": "No value, as the reversed state had 1 of its 24 columns turn back."}, {"member": "Al0.67Sc0.33N", "note": "No value, as the reversed state had 1 of its 24 columns turn back."}], "agreement": {"margin": 2.0, "all methods": {"on_each_member's_sign": {"agree": 2, "disagree": 0}, "on_each_pair's_order": {"agree": 1, "disagree": 0}}, "r²SCAN against r²SCAN+rVV10": {"on_each_member's_sign": {"agree": 2, "disagree": 0}, "on_each_pair's_order": {"agree": 1, "disagree": 0}, "mean_difference": 7.85, "mean_absolute_difference_as_percent_of_the_mean_size": 2.4, "mean_absolute_difference_in_changes_between_members_as_percent_of_their_mean_size": 3.0}, "PBEsol against r²SCAN+rVV10": {"on_each_member's_sign": {"agree": 2, "disagree": 0}, "on_each_pair's_order": {"agree": 1, "disagree": 0}, "mean_difference": -30.5, "mean_absolute_difference_as_percent_of_the_mean_size": 9.3, "mean_absolute_difference_in_changes_between_members_as_percent_of_their_mean_size": 7.8}, "LDA against r²SCAN+rVV10": {"on_each_member's_sign": {"agree": 2, "disagree": 0}, "on_each_pair's_order": {"agree": 1, "disagree": 0}, "mean_difference": -27.5, "mean_absolute_difference_as_percent_of_the_mean_size": 8.4, "mean_absolute_difference_in_changes_between_members_as_percent_of_their_mean_size": 15.5}, "HSE06 against r²SCAN+rVV10": {"on_each_member's_sign": {"agree": 2, "disagree": 0}, "on_each_pair's_order": {"agree": 1, "disagree": 0}, "mean_difference": 0.05, "mean_absolute_difference_as_percent_of_the_mean_size": 0.7, "mean_absolute_difference_in_changes_between_members_as_percent_of_their_mean_size": 2.3}}}, {"quantity": "the barrier on the lowest free path found, in meV per formula unit", "methods_and_checks": ["DFT, from structures that the learned potential PET-MAD proposed. Each semilocal functional has its own relaxations, and any other method is a single point on those of r²SCAN+rVV10. A barrier is its top over the starting state, so it leaves out the larger climb from any lower structure on the way. On a free path the rows of atoms needn't reverse in step, so its barrier depends on the cell's size. The main method is r²SCAN+rVV10. The other methods have only the saddle that is highest in the main one. Barriers have no measured values. The nearest checks against measurements follow, for r²SCAN+rVV10. The steepest slope of a uniform reversal's energy against its polarisation, in stress-free cells, against alloy films' coercive fields: 4.0 times as large on 9 values (mark 50%). This missed our marks. In clamped AlScN it's 6 times. Films switch by nuclei and moving walls. That slope's relative changes, against those of coercive fields: the changes are 39% off; 12 of 14 go the right way. This met our marks."], "members": [{"member": "AlN", "r²SCAN+rVV10": 77.2, "r²SCAN": 74.9, "PBEsol": 74.8, "LDA": 76.8, "HSE06": 75.7}, {"member": "GaN", "r²SCAN+rVV10": 91.9, "r²SCAN": 89.9, "PBEsol": 87.2, "LDA": 90.3, "HSE06": 90.2}, {"member": "Al0.75Sc0.25N", "note": "No value, for a reason that its own record gives."}, {"member": "Al0.67Sc0.33N", "note": "No value, for a reason that its own record gives."}], "agreement": {"margin": 2.0, "all methods": {"on_each_member's_sign": {"agree": 2, "disagree": 0}, "on_each_pair's_order": {"agree": 1, "disagree": 0}}, "r²SCAN against r²SCAN+rVV10": {"on_each_member's_sign": {"agree": 2, "disagree": 0}, "on_each_pair's_order": {"agree": 1, "disagree": 0}, "mean_difference": -2.15, "mean_absolute_difference_as_percent_of_the_mean_size": 2.5, "mean_absolute_difference_in_changes_between_members_as_percent_of_their_mean_size": 2.0}, "PBEsol against r²SCAN+rVV10": {"on_each_member's_sign": {"agree": 2, "disagree": 0}, "on_each_pair's_order": {"agree": 1, "disagree": 0}, "mean_difference": -3.55, "mean_absolute_difference_as_percent_of_the_mean_size": 4.2, "mean_absolute_difference_in_changes_between_members_as_percent_of_their_mean_size": 15.6}, "LDA against r²SCAN+rVV10": {"on_each_member's_sign": {"agree": 2, "disagree": 0}, "on_each_pair's_order": {"agree": 1, "disagree": 0}, "mean_difference": -1.0, "mean_absolute_difference_as_percent_of_the_mean_size": 1.2, "mean_absolute_difference_in_changes_between_members_as_percent_of_their_mean_size": 8.2}, "HSE06 against r²SCAN+rVV10": {"on_each_member's_sign": {"agree": 2, "disagree": 0}, "on_each_pair's_order": {"agree": 1, "disagree": 0}, "mean_difference": -1.6, "mean_absolute_difference_as_percent_of_the_mean_size": 1.9, "mean_absolute_difference_in_changes_between_members_as_percent_of_their_mean_size": 1.4}}}, {"quantity": "the polarisation that reverses by the layered hexagonal structure, in μC/cm²", "methods_and_checks": ["DFT, from structures that the learned potential PET-MAD proposed. Each semilocal functional has its own relaxations, and any other method is a single point on those of r²SCAN+rVV10. The nearest checks against measurements follow, for r²SCAN+rVV10. The polarisation, against the remanent one of AlScN, AlBN, AlYN, AlGdN, GaScN and ZnMgO films: 7% off on 15 values (mark 10%); the changes are 37% off; 6 of 6 go the right way. This met our marks."], "members": [{"member": "AlN", "r²SCAN+rVV10": 138.9, "r²SCAN": 138.7, "PBEsol": 137.7, "LDA": 139.8}, {"member": "GaN", "r²SCAN+rVV10": 139.1, "r²SCAN": 138.5, "PBEsol": 138.6, "LDA": 141.3}, {"member": "Al0.75Sc0.25N", "note": "No value, as the reversed state had 1 of its 24 columns turn back."}, {"member": "Al0.67Sc0.33N", "note": "No value, as the reversed state had 1 of its 24 columns turn back."}], "agreement": {"margin": 0.3, "all methods": {"on_each_member's_sign": {"agree": 2, "disagree": 0}, "on_each_pair's_order": {"agree": 0, "disagree": 0, "too_close_to_tell": 1}}, "r²SCAN against r²SCAN+rVV10": {"on_each_member's_sign": {"agree": 2, "disagree": 0}, "on_each_pair's_order": {"agree": 0, "disagree": 0, "too_close_to_tell": 1}, "mean_difference": -0.4, "mean_absolute_difference_as_percent_of_the_mean_size": 0.3, "mean_absolute_difference_in_changes_between_members_as_percent_of_their_mean_size": null}, "PBEsol against r²SCAN+rVV10": {"on_each_member's_sign": {"agree": 2, "disagree": 0}, "on_each_pair's_order": {"agree": 0, "disagree": 0, "too_close_to_tell": 1}, "mean_difference": -0.85, "mean_absolute_difference_as_percent_of_the_mean_size": 0.6, "mean_absolute_difference_in_changes_between_members_as_percent_of_their_mean_size": null}, "LDA against r²SCAN+rVV10": {"on_each_member's_sign": {"agree": 2, "disagree": 0}, "on_each_pair's_order": {"agree": 0, "disagree": 0, "too_close_to_tell": 1}, "mean_difference": 1.55, "mean_absolute_difference_as_percent_of_the_mean_size": 1.1, "mean_absolute_difference_in_changes_between_members_as_percent_of_their_mean_size": null}}}]}